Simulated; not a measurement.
{"formula": "CaMnGe", "space_group": "P4/nmm", "property": "band gap and magnetic moments under pressure", "method": {"name": "r²SCAN, from cells of slightly less and more volume with the shape and atoms relaxed, at 0 K", "program": "dft", "known_error": "In our tests of r²SCAN on nine mostly stiff crystals without moments, the gap's dE/d ln V was on average 1.0 eV from the measured one and its dE/dP 7 meV per GPa, though a soft crystal's error per GPa can be many times that, and those tests say nothing of a magnet's slopes."}, "notes": ["The remaining notes are on the crystal's structure and ground state.", "r²SCAN can choose the wrong magnetic order, or give one to a crystal that really has none."], "caution": "The crystal's structure or ground state is in some doubt; see the notes after the results.", "structure": {"origin_choice": 2, "cell": {"a": 4.24, "c": 7.129}, "sites": [["Ca", "2c", 0.25, 0.25, 0.3333], ["Mn", "2a", 0.75, 0.25, 0], ["Ge", "2c", 0.25, 0.25, 0.782]], "relaxed_in": "r²SCAN", "starting_structure": "a measured one from the Crystallography Open Database"}, "values": {"gap_slope_with_pressure_meV_per_GPa": -30.1, "gap_slope_with_log_volume_eV": 1.7, "least_direct_gap_slope_with_log_volume_eV": 1.65, "log_moment_slope_with_log_volume": 0.33, "hydrostatic_bulk_modulus_GPa": 56.5}, "ground_state": {"method": "r²SCAN", "program": "dft", "energy_above_hull_meV_per_atom": 0, "band_gap_eV": 0.25, "magnetic_order": "antiferromagnetic"}, "notes_on_the_results": {"notes": ["With 1% less and more volume (steps of 0.01 in ln V), and the shape and atoms relaxed, in the same magnetic order, the pressure changes by +0.58 and −0.55 GPa, which is a bulk modulus of 56.5 GPa. Each 1% of volume changes a by 0.32% and c by 0.36%.", "The r²SCAN gap changes by −17 meV when squeezed and by +17 meV when stretched, so dE/d ln V is 1.70 eV and dE/dP is −30.1 meV per GPa.", "The least direct gap changes by −17 meV when squeezed and by +16 meV when stretched, so its dE/d ln V is 1.65 eV and its dE/dP is −29.2 meV per GPa.", "The integral of the spin density's size, which is 1.50 μB per atom, changes by −0.33% when squeezed and by +0.32% when stretched, so d ln m/d ln V is 0.33.", "The remaining notes are on the crystal's structure and ground state.", "Calculated moments can open a gap as narrow as this crystal's in one that is really a metal, as r²SCAN's do in TaSe₂, though a real gap may also be wider."]}, "run_times": {"this_property": ["r²SCAN relaxation in a fixed cell, 5 runs (12 atoms, 243 k-points, spin-polarised): from 9 s (1 step) to 13 s (4 steps) on 16 vCPUs (AMD EPYC), summing to 56 s.", "r²SCAN single point with band energies, 3 runs (12 atoms, 243 k-points, bands at 79 k-points, spin-polarised): 16 to 19 s each on 16 vCPUs (AMD EPYC), summing to 53 s.", "Together these used 29 vCPU-minutes."]}}